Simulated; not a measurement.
{"formula": "KBOF2", "space_group": "P2_1/c", "property": "self-trapping of a carrier as a small polaron", "of": {"carrier": "electron"}, "method": {"name": "r²SCAN supercell at one k-point, searched from several distortions in PBEsol, with the carrier's self-interaction avoided by taking its energy from an orbital of the distorted, neutral cell and its forces from a run with a twentieth of it", "program": "VASP 6.6.1, with our DFT code for the permittivities", "known_error": "In 34 cases in oxides and halides, of which only three were free holes, it agreed with measurement on whether a carrier traps itself."}, "notes": ["A starting distortion around a single atom was calculated for K, and for no other element.", "Only a few of the crystal's bonds and sites were distorted, so a trap elsewhere isn't ruled out.", "The remaining notes are on the crystal's structure and ground state.", "The gap in r²SCAN is typically 20 to 30% too narrow, by our tests."], "structure": {"cell": {"a": 9.732, "b": 6.919, "c": 15.077, "beta": 128.7}, "sites": [["K", "4e", 0.1039, 0.0928, 0.431], ["K", "4e", 0.2852, 0.5664, 0.5823], ["K", "4e", 0.347, 0.7163, 0.8527], ["B", "4e", 0.0844, 0.1476, 0.1762], ["B", "4e", 0.2859, 0.1079, 0.6913], ["B", "4e", 0.346, 0.2332, 0.8654], ["O", "4e", 0.1414, 0.2386, 0.6256], ["O", "4e", 0.1999, 0.1392, 0.2967], ["O", "4e", 0.3576, 0.0828, 0.8062], ["F", "4e", 0.051, 0.549, 0.6313], ["F", "4e", 0.0896, 0.7152, 0.3665], ["F", "4e", 0.2292, 0.5818, 0.1357], ["F", "4e", 0.3431, 0.1514, 0.9531], ["F", "4e", 0.421, 0.1662, 0.6827], ["F", "4e", 0.4902, 0.6547, 0.0692]], "relaxed_in": "r²SCAN", "starting_structure": "a measured one from the Crystallography Open Database"}, "values": {"trapping_energy_eV": 0.0}, "ground_state": {"method": "r²SCAN", "program": "our DFT code", "energy_above_hull_meV_per_atom": 0, "magnetic_order": "none"}, "notes_on_the_results": {"notes": ["The supercell has 120 atoms, and its images lie 11.9 Å apart. In that cell, at one mean-value k-point, away from Γ, VASP relaxed four starting distortions with PBEsol, in which none bound the electron, and then the likeliest of them with r²SCAN. In r²SCAN, at that k-point, the undistorted cell's lowest empty orbital is 73% on K, 13% on F and 10% on O, counting only what lies within spheres about the atoms, which would miss much of it if it is s-like.", "No self-trapped electron was found. From the likeliest starting structure it spread too far to count as localised in both functionals, even when the forces that it exerts on the atoms were artificially increased. So the trapping energy is given as 0. A large polaron, wider than the cell, isn't ruled out."]}, "run_times": {"this_property": ["Our DFT code, r²SCAN single point (60 atoms, 12 k-points): 32 s on 4 vCPUs (Intel Xeon Platinum 8375C).", "Our DFT code, r²SCAN DFPT Γ-point phonons, permittivity and Born charges with their ground state (60 atoms, 12 k-points, further k-points of its own for the field's response): 9 s on one H100 GPU.", "pydefect, finite-size charge corrections, 3 runs: 2 to 3 s each on 4 vCPUs (AMD EPYC), summing to 7 s."]}}